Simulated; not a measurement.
{"formula": "SmAuSn", "space_group": "P6_3mc", "property": "band gap", "method": {"name": "HSE06, without phonons or spin–orbit coupling", "program": "our DFT code", "known_error": "In our tests HSE06 closed several narrow gaps, of up to 0.3 eV, and an optical one of 0.75 eV. A zero can also be false where the real crystal has a lower symmetry."}, "notes": ["The remaining notes are on the crystal's structure and ground state.", "A real form can lie above another if it is made at high pressure or temperature. DFT can also misrank two forms, as r²SCAN puts rutile above anatase, and hcp Co above bcc.", "Sm is calculated as trivalent, with its 4f electrons held in the core, so their moment and levels are left out. Its PAW file is pslibrary's, regenerated with an added f projector that was set by agreement with VASP.", "The ground state's values with spin–orbit coupling are our DFT code's without it, plus the changes that VASP finds in r²SCAN, since our DFT code can't add it with our PAW files that hold 4f electrons in the core."], "values": {"band_gap_eV": 0.0}, "structure": {"cell": {"a": 4.712, "c": 7.588}, "sites": [["Sm", "2a", 0, 0, 0], ["Au", "2b", "1/3", "2/3", 0.1769], ["Sn", "2b", "1/3", "2/3", 0.775]], "relaxed_in": "r²SCAN", "starting_structure": "a calculated one from the Materials Project"}, "ground_state": {"method": "r²SCAN", "program": "our DFT code", "energy_above_hull_meV_per_atom": 34, "band_gap_eV": 0.0, "band_gap_with_spin_orbit_eV": 0.0, "magnetic_order_without_4f_moments": "none"}, "notes_on_the_results": {"notes": ["The remaining notes are on the crystal's structure and ground state.", "The crystal lies 34 meV per atom above another structure of this formula, one from the Materials Project in space group F-43m."]}, "run_times": {"this_property": ["Our DFT code, HSE06 single point with band energies (6 atoms, 144 k-points, bands at 1 k-point): 50 s on 16 vCPUs (AMD EPYC)."]}}